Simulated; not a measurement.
{"formula": "Lu3TaO7", "space_group": "C222_1", "property": "piezoelectric response", "method": {"name": "r²SCAN, from the Berry phases and stresses of strained cells, the Born charges and the vibrations at Γ, at 0 K", "program": "dft", "known_error": "In our tests of r²SCAN on three crystals like wurtzite, d₃₃ was 2 to 20% from the measured one, and a soft crystal's coefficients, or those whose electrons' and atoms' parts largely cancel, can be much further off."}, "notes": ["The coefficients are the independent ones of one domain, in Voigt's notation, with x along a and y in the plane of a and b. e is for a held strain, and d for a free crystal.", "The values leave out spin–orbit coupling.", "The remaining notes are on the crystal's structure and ground state.", "In a wide-gap oxide of Ti, V, Nb, Ta, Mo or W, the gap in r²SCAN is typically 0 to 15% below the measured edge of absorption, by our tests.", "With spin–orbit coupling a gap in r²SCAN is usually too narrow, so it needn't be nearer the real one than the gap without."], "values": {"largest_longitudinal_e_C_per_m2": 0.17, "largest_longitudinal_d_pC_per_N": 1.1, "largest_shear_d_pC_per_N": 4.8, "size_of_hydrostatic_d_pC_per_N": 0.0, "largest_longitudinal_g_mV_m_per_N": 5.4, "largest_thickness_coupling_k2_percent": 0.0, "largest_shear_thickness_coupling_k2_percent": 0.3, "largest_clamped_film_e31f_C_per_m2": 0.37, "largest_harvesting_figure_GPa": 0.7, "e_C_per_m2": {"e14": -0.09, "e25": 0.01, "e36": -0.37}, "d_pC_per_N": {"d14": -0.9, "d25": 0.1, "d36": -4.8}, "elastic_constants_GPa": {"C11": 208, "C12": 84.2, "C13": 118, "C22": 319, "C23": 114, "C33": 330, "C44": 104, "C55": 105, "C66": 76.7}}, "structure": {"cell": {"a": 7.437, "b": 10.325, "c": 7.306}, "sites": [["Lu", "4a", 0.0393, 0, 0], ["Lu", "8c", 0.2321, 0.2675, 0.7595], ["Ta", "4a", 0.5028, 0, 0], ["O", "4b", 0, 0.1291, 0.25], ["O", "4b", 0, 0.5727, 0.25], ["O", "4b", 0, 0.8596, 0.25], ["O", "8c", 0.1794, 0.3698, 0.0477], ["O", "8c", 0.2075, 0.3763, 0.475]], "relaxed_in": "r²SCAN", "starting_structure": "a calculated one from the Materials Project"}, "ground_state": {"method": "r²SCAN", "program": "dft", "energy_above_hull_meV_per_atom": 14, "magnetic_order": "none"}, "notes_on_the_results": {"notes": ["The longitudinal e is largest in size along (x, y, z) = (0.58, 0.58, 0.58), at −0.17 C/m². Of that, +0.07 comes from the electrons with the atoms held, and −0.24 from the atoms' shifts.", "A plate's most nearly longitudinal thickness vibration has a coupling k² of under 0.1%, however the plate is cut. A shear thickness vibration's k² is up to 0.3%, with the normal along (x, y, z) = (0.74, 0.00, 0.67). Its motion is along (x, y, z) = (0.00, 1.00, 0.00), with an e of 0.23 C/m² in size and a stiffness at zero field of 89.1 GPa. The static permittivity along that normal is 21.9.", "In a film that its substrate holds in the plane, the transverse coefficient e₃₁,f, which is the charge on its faces for a stretch in the plane, is up to 0.37 C/m² in size, with the film's normal along c. With that normal, e₃₁,f is −0.37 C/m² for a stretch along (x, y, z) = (0.71, 0.71, 0.00), against +0.37 for one across that. Of the −0.37, +0.03 comes from the electrons with the atoms held, and −0.40 from the atoms' shifts, to which the vibration at 89 cm⁻¹ (52% Ta, 28% Lu and 20% O, by kinetic energy) gives −0.27. The harvesting figure e₃₁,f²/ε is up to 0.7 GPa, with the normal along c, where the film's relative permittivity is 23.1.", "In size, the largest longitudinal d is 1.1 pC/N, along (x, y, z) = (0.58, 0.58, 0.58). The largest voltage coefficient g of a plate with electrodes on its faces, which is d over the free crystal's permittivity, both along its normal, is 5.4 mV m/N, along (x, y, z) = (0.58, 0.58, 0.57). The largest shear coefficient of any cut is 4.8 pC/N in size, with the field along c, and the shear in the plane normal to the field. The crystal isn't polar, so an equal pressure on all sides gives no polarisation.", "The remaining notes are on the crystal's structure and ground state.", "Another structure of this formula, one built by analogy with a form of Er₃TaO₇, in space group P-1, lies 6 meV per atom below the crystal."]}, "run_times": {"this_property": ["r²SCAN DFPT Γ-point phonons, permittivity and Born charges with their ground state (22 atoms, 36 k-points, further k-points of its own for the field's response): 1.8 min on 16 vCPUs (AMD EPYC).", "r²SCAN single point with Berry-phase polarisation, 7 runs (22 atoms, 4×4×4 k-mesh): 87 s to 2.4 min each on 4 vCPUs (AMD EPYC), summing to 14 min.", "Together these used 83 vCPU-minutes."]}}